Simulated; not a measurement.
{"formula": "BiBO3", "space_group": "R3m", "property": "band gap", "method": {"name": "HSE06, without phonons or spin–orbit coupling, but for the values that name the coupling", "program": "dft", "known_error": "In our tests on 56 compounds of Tl, Pb or Bi, HSE06 without spin–orbit coupling missed the measured gap by 0.5 eV on average, and was usually too wide."}, "notes": ["The change that spin–orbit coupling makes to the gap is from HSE06 made self-consistent with it.", "In our tests on 16 gaps under 4 eV, HSE06 with the coupling was 0.2 eV narrower than measured on average, and it can be 1 eV narrower in an ionic crystal.", "Coordinates of k are in the reciprocal axes of the conventional cell."], "caution": "The crystal's structure or ground state is in some doubt; see the notes after the results.", "values": {"band_gap_eV": 4.46, "gap_type": "indirect", "valence_top_at": "zone-boundary point k = (0, 0, 1.5)", "conduction_bottom_at": "zone-boundary point k = (0.5, 0, 0.5)", "least_direct_gap_eV": 4.94, "least_direct_gap_at": "zone-boundary point k = (0.5, 0, 0.5)", "band_gap_with_spin_orbit_eV": 4.12, "least_direct_gap_with_spin_orbit_eV": 4.57}, "structure": {"cell": {"a": 5.162, "c": 8.04}, "sites": [["Bi", "3a", 0, 0, 0], ["B", "3a", 0, 0, 0.4967], ["O", "9b", 0.1532, 0.8468, 0.4836]], "relaxed_in": "r²SCAN", "starting_structure": "a calculated one from the Open Quantum Materials Database"}, "ground_state": {"method": "r²SCAN", "program": "dft", "energy_above_hull_meV_per_atom": 44, "band_gap_eV": 3.48, "band_gap_with_spin_orbit_eV": 3.12, "magnetic_order": "none"}, "notes_on_the_results": {"notes": ["The remaining notes are on the crystal's structure and ground state.", "Another structure of this formula, a measured one (COD 7209481) in space group P2_1/c, lies 43 meV per atom below the crystal."]}, "run_times": {"this_property": ["HSE06 single point with band energies, 2 runs (5 atoms): 4 s (4×4×4 k-mesh, bands at 1 k-point) and 21 s (108 k-points, bands at 4 k-points) on 16 vCPUs (Intel Xeon).", "HSE06+SOC single point with band energies (5 atoms, 4×4×4 k-mesh, bands at 1 k-point): 20 s on 16 vCPUs (Intel Xeon).", "Together these used 12 vCPU-minutes."]}}